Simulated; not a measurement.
{"formula": "CrSbS", "space_group": "P2_13", "property": "magnetic ground state among collinear orders", "method": {"name": "r²SCAN", "program": "dft", "known_error": "On insulators without a U in our tests, it told rightly whether a magnet has a net moment or is an antiferromagnet in 124 of 135, missed measured ordered moments by 0.4 μB on average, and gave an order to 9 of 22 that really have none. Its competing phases and elements may have used any of our builds. Put on one zero, their energies agreed within 0.13 meV per atom in nine of ten, but about one magnetic run in fifty ended in another state."}, "notes": ["The moments are spins alone, and a site's is that within a sphere whose radius is about 0.4 of its atom's shortest bond.", "The values with spin–orbit coupling rest on a further run, with no atom moved and the spins started along c. All the others leave it out."], "caution": "Some of these results are doubtful; see the notes after them.", "values": {"magnetic_order": "ferromagnetic", "kind_of_order_is_decided_in_this_method": true, "net_moment_μB_per_formula_unit": 3.0, "magnetisation_T": 0.58, "site_moments_μB": {"Cr": 2.92, "Sb": -0.12, "S": -0.06}, "with_spin_orbit": {"sizes_of_spin_moments_μB": {"Cr": 2.92}, "net_spin_moment_μB_per_formula_unit": 3.0}, "without_it_on_the_same_k_points": {"sizes_of_spin_moments_μB": {"Cr": 2.92}, "net_spin_moment_μB_per_formula_unit": 3.0}, "list_of_orders": [{"order": "parallel spins", "energy_meV_per_magnetic_atom": 0}, {"order": "spins opposed in 1/4 of the Cr–Cr pairs at 4.22 Å and half at 6.22 Å", "energy_meV_per_magnetic_atom": 19.6}, {"order": "spins opposed in 1/3 of the Cr–Cr pairs at 4.22 Å and 1/3 at 6.22 Å", "energy_meV_per_magnetic_atom": 22}, {"order": "spins opposed in 2/3 of the Cr–Cr pairs at 4.22 Å and 1/3 at 6.22 Å", "energy_meV_per_magnetic_atom": 38}]}, "structure": {"cell": {"a": 6.223}, "sites": [["Cr", "4a", 0.0225, 0.0225, 0.0225], ["Sb", "4a", 0.3796, 0.3796, 0.3796], ["S", "4a", 0.6128, 0.6128, 0.6128]], "relaxed_in": "r²SCAN", "starting_structure": "a calculated one from the Alexandria database"}, "ground_state": {"method": "r²SCAN", "program": "dft", "energy_above_hull_meV_per_atom": 143}, "notes_on_the_results": {"notes": ["By their coarse meshes of k-points, the list's energies can be several meV off.", "This is the lowest state found from ten collinear starts. The list's distances and energies, per Cr, are from rougher runs with fewer k-points, on the structure relaxed from parallel spins. With the two compared states relaxed and with the full k-points, the best other state (spins opposed in 1/3 of the pairs at 4.22 Å and 1/3 at 6.22 Å) lies 18.8 meV per Cr higher. The list leaves out further states, from +40 up.", "Without a U, the gap in r²SCAN of a compound with moments on an open d shell can be several times too narrow."]}}